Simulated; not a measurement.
{"formula": "CaCuTi(PO4)3", "space_group": "R3c", "property": "relaxed structure and formation energy", "method": {"name": "r²SCAN", "program": "dft", "known_error": "On oxides and halides in our tests, it missed measured formation enthalpies by 0.07 eV per atom and volumes by 1% on average. Its competing phases and elements may have used any of our builds. Put on one zero, their energies agreed within 0.13 meV per atom in nine of ten, but about one magnetic run in fifty ended in another state."}, "notes": ["A learned potential took the relaxation's first steps, and DFT finished it. No distortion of lower symmetry was looked for, except any that an order of spins or orbitals brings, so the crystal may be unstable against one.", "The hull is built from a list of measured and predicted phases of these elements, in the same method. Most of those were relaxed by a learned potential and then loosely by DFT, which in a few left the potential's cell as it was.", "In our tests the cohesive energies of 22 transition metals missed by 0.4 eV per atom on average, and a compound carries its elements' errors in proportion.", "A label such as O1 counts that element's sites, in the structure's order.", "Our list of phases has no other structure of this formula, so none was compared.", "The relaxed crystal is itself among the listed phases, one from the Materials Project.", "r²SCAN can choose the wrong magnetic order, or give one to a crystal that really has none."], "caution": "Some of these results are doubtful; see the notes after them.", "values": {"formation_energy_eV_per_atom": -2.468, "energy_above_hull_meV_per_atom": 48, "cohesive_energy_eV_per_atom": 5.52, "band_gap_eV": 0.99, "gap_is_direct": false, "least_direct_gap_eV": 1.11, "density_g_per_cm3": 3.2, "volume_Å3_per_atom": 12.57, "magnetic_order": "antiferromagnetic", "kind_of_order_is_decided_in_this_method": true, "net_moment_μB_per_formula_unit": 0.0, "dimensions_of_bonding": 3, "is_polar": true, "nearest_neighbours_Å": {"P–O": 1.52, "Ti–O": 1.88, "Cu–O": 1.92, "Ca–O": 2.33}, "neighbours": {"Ca": "6 O (3 at 2.33 and 3 at 2.42 Å)", "Cu": "6 O (3 at 1.92 and 3 at 2.01 Å) [CuO₆ octahedron, angles 81 to 98°]", "Ti": "6 O (3 at 1.88 and 3 at 2.02 Å) [TiO₆ octahedron, angles 81 to 95°]", "P": "4 O at 1.52 to 1.55 Å", "O1": "1 P at 1.52 Å and 1 Cu at 1.92 Å (P–O–Cu 148°)", "O2": "1 P at 1.55 Å, 1 Ti at 2.02 Å (P–O–Ti 139°) and 1 Ca at 2.42 Å", "O3": "1 P at 1.54 Å and 1 Ti at 1.88 Å (P–O–Ti 156°)", "O4": "1 P at 1.53 Å, 1 Cu at 2.01 Å (P–O–Cu 140°) and 1 Ca at 2.33 Å"}, "shortest_distances_of_other_pairs_Å": {"Ca–Cu": 3.12, "Ca–Ti": 3.21}, "lowest_mixture_of_other_formulas": [{"formula": "CaTi4(PO4)6", "space_group": "R-3", "share_of_atoms": 0.486, "formation_energy_eV_per_atom": -2.848, "structure_is_from": "the Materials Project"}, {"formula": "CaCuP2O7", "space_group": "P2_1/c", "share_of_atoms": 0.306, "formation_energy_eV_per_atom": -2.419, "structure_is_from": "the Materials Project"}, {"formula": "Ca3Cu3(PO4)4", "space_group": "P2_1/c", "share_of_atoms": 0.12, "formation_energy_eV_per_atom": -2.422, "structure_is_from": "the Materials Project"}, {"formula": "Cu3(PO4)2", "space_group": "P-1", "share_of_atoms": 0.06, "formation_energy_eV_per_atom": -1.667, "structure_is_from": "the Materials Project"}, {"formula": "O2", "space_group": "C2/m", "share_of_atoms": 0.028, "formation_energy_eV_per_atom": -0.028, "structure_is_from": "the Materials Project"}], "energy_above_that_mixture_meV_per_atom": 48}, "structure": {"cell": {"a": 8.509, "c": 21.642}, "sites": [["Ca", "6a", 0, 0, -0.0009], ["Cu", "6a", 0, 0, 0.1435], ["Ti", "6a", 0, 0, 0.3506], ["P", "18b", 0.0435, 0.3794, 0.4124], ["O", "18b", 0.0273, 0.209, 0.6866], ["O", "18b", 0.0306, 0.1913, 0.4121], ["O", "18b", 0.1537, 0.4734, 0.471], ["O", "18b", 0.1683, 0.4808, 0.7482]], "relaxed_in": "r²SCAN", "before_relaxation": {"source": "a calculated one from the Materials Project", "space_group": "R3c", "cell": {"a": 8.631, "c": 21.779}, "sites": [["Ca", "6a", 0, 0, 0], ["Cu", "6a", 0, 0, 0.1442], ["Ti", "6a", 0, 0, 0.3505], ["P", "18b", 0.0444, 0.377, 0.4127], ["O", "18b", 0.0181, 0.2069, 0.6864], ["O", "18b", 0.0282, 0.1888, 0.4136], ["O", "18b", 0.1552, 0.4737, 0.471], ["O", "18b", 0.1671, 0.477, 0.7473]]}}, "notes_on_the_results": {"notes": ["Through its 6 O, Ca shares faces with 1 Cu and 1 Ti, and corners with 6 P. Through its 6 O, Cu shares a face with 1 Ca, and corners with 6 P. Through its 6 O, Ti shares a face with 1 Ca, and corners with 6 P. Through its 4 O, P shares corners with 2 Ca, 2 Cu and 2 Ti.", "The formation energy is relative to fcc Ca, fcc Cu, ω-Ti (lower in r²SCAN than its usual form), black P (measured enthalpies usually start from red P or else from white P, which lies higher) and O₂ molecules.", "The band gap is indirect, from Γ to the zone-boundary point k = (0, 0.5, 1). The least direct gap lies at a point near k = (0, 0.07, 0.91). Here k is in the reciprocal axes of the conventional cell.", "Without a U, the gap in r²SCAN of a compound with moments on an open d shell can be several times too narrow."]}, "run_times": {"relaxation_and_ground_state": ["The learned potential PET-MAD, first guess at the structure, which DFT may not use (36 atoms): 23 s on 4 vCPUs (AMD EPYC).", "r²SCAN single point, 2 runs (36 atoms): 23 s (50 k-points, light settings) and 38 s (3×3×3 k-mesh, spin-polarised) on 4 vCPUs (AMD EPYC).", "r²SCAN single point, 9 runs (spin-polarised): from 16 s (36 atoms, 50 k-points, light settings) to 78 s (72 atoms, 32 k-points, light settings) on 16 vCPUs (AMD EPYC), summing to 5.9 min.", "r²SCAN relaxation, 2 runs (36 atoms, 50 k-points, spin-polarised): 42 s (6 steps) and 44 s (7 steps) on 16 vCPUs (AMD EPYC).", "r²SCAN single point with band energies, 2 runs (36 atoms, 108 k-points, spin-polarised): 53 s (bands at 25 k-points) and 69 s (bands at 68 k-points) on 16 vCPUs (AMD EPYC).", "Together these used 2.6 vCPU-hours."]}}